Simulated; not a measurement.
{"formula": "K3AlF6", "space_group": "Fm-3m", "property": "Seebeck coefficient against doping and temperature", "of": {"carriers": "electrons"}, "method": {"name": "Boltzmann equation at a constant relaxation time, on r²SCAN's bands with spin–orbit coupling", "program": "The DFT code and BoltzTraP2 26.3.1", "known_error": "In our only tests with gaps over 1 eV in r²SCAN, on three oxides and TiCoSb, whose gaps reach 2.2 eV, it fell short of all 14 measured coefficients, typically by a third."}, "notes": ["BoltzTraP2 interpolated the bands from 36 k-points that symmetry leaves distinct, and misses further points near the edges by about 1 meV.", "Each mass is that of one parabolic band with as many electrons and the same conductivity or Seebeck coefficient.", "While one sign of carrier conducts, the coefficient depends on how the relaxation time changes with energy, and not on its length. The second set of values has scattering in proportion to the density of states, which in doped crystals missed measurements by more, nearly always falling short, and sometimes had the wrong sign.", "The highest power factor is sought among the dopings of 10¹⁷ to 10²¹ per cm³ that give the coefficient the carriers' own sign, and leave the Fermi level within 0.5 eV of the gap.", "Doping only moves the Fermi level in the static crystal's bands, which is crude at 10²¹ per cm³. Phonon drag and polarons are left out, and whether the crystal can be so doped or so heated isn't calculated.", "The remaining notes are on the crystal's structure and ground state.", "A real form can lie above another if it is made at high pressure or temperature. DFT can also misrank two forms, as r²SCAN puts rutile above anatase, and hcp Co above bcc.", "The gap of a halide in r²SCAN is typically 25 to 35% too narrow, by our tests."], "caution": "Some of these results are doubtful; see the notes after them.", "structure": {"cell": {"a": 8.546}, "sites": [["K", "4a", 0, 0, 0], ["K", "8c", 0.25, 0.25, 0.25], ["Al", "4b", 0.5, 0.5, 0.5], ["F", "24e", 0.2885, 0, 0]], "relaxed_in": "r²SCAN", "starting_structure": "a calculated one from the Materials Project"}, "values": {"net_doping_per_cm3": [1e+18, 1e+19, 1e+20, 1e+21], "seebeck_coefficient_microvolt_per_K": {"300 K": [-418, -226, -75, null], "600 K": [-507, -311, -134, null], "900 K": [-560, -363, -177, null]}, "seebeck_coefficient_with_scattering_by_density_of_states_microvolt_per_K": {"300 K": [-369, -183, -51, null], "600 K": [-460, -266, -99, null], "900 K": [-513, -316, -136, null]}, "conductivity_over_relaxation_time_1e18_per_ohm_m_s": {"300 K": [0.05, 0.5, 4.9, null], "600 K": [0.05, 0.49, 4.9, null], "900 K": [0.049, 0.49, 4.8, null]}, "fermi_level_above_the_conduction_band_bottom_eV": {"300 K": [-0.06, 0.01, 0.14, null], "600 K": [-0.17, -0.05, 0.12, null], "900 K": [-0.31, -0.13, 0.09, null]}, "conductivity_mass_in_electron_masses": {"300 K": [0.56, 0.56, 0.57, null], "600 K": [0.57, 0.57, 0.58, null], "900 K": [0.58, 0.58, 0.59, null]}, "seebeck_mass_in_electron_masses": {"300 K": [0.55, 0.55, 0.56, null], "600 K": [0.56, 0.56, 0.56, null], "900 K": [0.56, 0.56, 0.56, null]}, "highest_power_factor_over_relaxation_time_1e10_W_per_m_K2_s": {"300 K": 3.1, "600 K": 8.7, "900 K": 16}, "doping_at_that_power_factor_per_cm3": {"300 K": 4e+19, "600 K": 1e+20, "900 K": 2e+20}, "seebeck_coefficient_at_that_power_factor_microvolt_per_K": {"300 K": -130, "600 K": -132, "900 K": -134}, "gap_of_these_bands_eV": 7.41}, "ground_state": {"method": "r²SCAN", "program": "dft", "energy_above_hull_meV_per_atom": 18, "magnetic_order": "none"}, "notes_on_the_results": {"notes": ["The bands have a gap of 7.41 eV, against a gap of 7.42 eV without spin–orbit coupling.", "Within 0.3 eV of their bottom, the conduction bands have minima at Γ (one valley).", "A null Seebeck coefficient at one doping is where the Fermi level would lie over 0.5 eV beyond the gap, which wasn't calculated.", "The remaining notes are on the crystal's structure and ground state.", "The crystal lies 18 meV per atom above another structure of this formula, one from the Materials Project in space group I4/m."]}, "run_times": {"this_property": ["r²SCAN+SOC single point with band energies, 2 runs (10 atoms, 4×4×4 k-mesh): 13 s (bands at 10 k-points) and 14 s (bands at 16 k-points) on 4 vCPUs (Intel Xeon).", "r²SCAN+SOC single point with band energies (10 atoms, 4×4×4 k-mesh, bands at 38 k-points): 10 s on 16 vCPUs (Intel Xeon).", "BoltzTraP2, band interpolation and Boltzmann transport (10 atoms, 12 bands, 36 irreducible k-points): 7 s on 4 vCPUs (Intel Xeon).", "BoltzTraP2, band interpolation and search for valleys (10 atoms, 12 bands, 36 irreducible k-points): 2 s on 4 vCPUs (Intel Xeon).", "Together these used 5.1 vCPU-minutes."]}}